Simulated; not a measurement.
{"formula": "YCo3GeB", "space_group": "P6/mmm", "property": "orbital make-up of the electronic states", "method": {"name": "r²SCAN, with Löwdin's projections of the states", "program": "our DFT code", "known_error": "In our tests on 61 crystals, our DFT code and VASP agreed within 0.05 eV on a centre and 1 point on a share nine times in ten, but another choice of orbitals often changes a share by 10 to 60% of itself, and typically moves a centre by 0.1 eV, or by 0.3 for an early metal's d and 0.7 for a metal's p."}, "notes": ["Our DFT code projects the states on free atoms' orbitals, made orthogonal by Löwdin's method, and our own script averages over energy, so counts and shares are approximate.", "A shell's centre is the mean energy of the middle 80% of its filled states, over all its element's atoms, and its marks are the means around their 10% and 90% points. Its count includes its share of the bonds, so a formally empty shell has one too.", "Energies are from the Fermi level, and states are counted down to −12 eV, or −17 for Y 4d, Ge 4s, Ge 4p and B 2p. A shell may have gaps between its marks, so its centre is a mean and needn't be a level. Weight in a distant band can pull a mark far out, and the centre too.", "Densities of states are of both spins, and are converged to about 5%, except beside narrow peaks and in dips. Those at the Fermi level are averaged over about 0.1 eV, so beside a steep edge they take in its tail.", "The rest of the states lies in shells that aren't named, such as most elements' outer s, or in no orbital, as between the atoms. Most metals' empty p shells aren't projected on, so their neighbours' counts and shares take in part of that weight.", "The d shell of Y is wide enough to take in part of the neighbours' states, so its weight in the filled states and at the Fermi level can be too high.", "The remaining notes are on the crystal's structure and ground state.", "r²SCAN puts the magnetic metals Cr, Fe and Co too low in energy beside many of their compounds, so one that has been made can seem unstable, most of all where that element is among its competing phases."], "caution": "The crystal's structure or ground state is in some doubt; see the notes after the results.", "values": {"filled_shells": {"Y 4d": {"electrons_per_atom": 2.2, "centre_eV": -2.71, "lower_mark_eV": -7.7, "upper_mark_eV": -0.7}, "Co 3d": {"electrons_per_atom": 7.9, "centre_eV": -1.8, "lower_mark_eV": -4.0, "upper_mark_eV": -0.6}, "Ge 4s": {"electrons_per_atom": 1.3, "centre_eV": -9.59, "lower_mark_eV": -11.6, "upper_mark_eV": -5.4}, "Ge 4p": {"electrons_per_atom": 3.0, "centre_eV": -3.97, "lower_mark_eV": -7.1, "upper_mark_eV": -1.4}, "B 2p": {"electrons_per_atom": 2.7, "centre_eV": -4.0, "lower_mark_eV": -6.1, "upper_mark_eV": -1.9}}, "states_at_the_fermi_level_per_eV_per_atom": 0.32, "mean_states_per_eV_per_atom_in_ranges_from_the_fermi_level": {"−1.5 to 0 eV": 1.39, "−0.3 to 0 eV": 0.58, "0 to 0.3 eV": 0.31, "0 to 1.5 eV": 0.57}, "shares_at_the_fermi_level_percent": {"Co 3d": 68, "Y 4d": 14, "Ge 4p": 7, "B 2p": 3, "Ge 4s": 1, "the rest": 8}, "states_at_the_fermi_level_per_eV_per_atom_of_its_element": {"Y 4d": 0.26, "Co 3d": 0.44, "Ge 4s": 0.015, "Ge 4p": 0.13, "B 2p": 0.055}}, "structure": {"cell": {"a": 5.151, "c": 6.495}, "sites": [["Y", "1a", 0, 0, 0], ["Y", "1b", 0, 0, 0.5], ["Co", "6i", 0.5, 0, 0.2906], ["Ge", "2c", "1/3", "2/3", 0], ["B", "2d", "1/3", "2/3", 0.5]], "relaxed_in": "r²SCAN", "starting_structure": "a calculated one, made by putting other elements into a structure from the Materials Project or the Crystallography Open Database and relaxing it with the learned potential PET-OMat"}, "ground_state": {"method": "r²SCAN", "program": "our DFT code", "energy_above_hull_meV_per_atom": 26, "magnetic_order": "antiferromagnetic", "kind_of_order_is_decided_in_this_method": false}, "notes_on_the_results": {"notes": ["Within 1.5 eV of the Fermi level the density of states, per eV and atom and averaged over about 0.1 eV, is highest (2.10) at −0.80 eV. It stays above half of that from −2.53 to −0.38 eV, which reaches beyond those 1.5 eV. Within 1.5 eV of the Fermi level it is lowest (0.20) at +0.35 eV.", "The remaining notes are on the crystal's structure and ground state.", "The magnetic order is undecided, since the lowest states are too close to rank with confidence. DFT often gives a metal weak moments that the real one lacks, so this one's may not be real."]}, "run_times": {"this_property": ["Our DFT code, r²SCAN single point with density of states (24 atoms, 192 k-points, 1,125-point k-mesh for the density of states, spin-polarised): 58 s on 16 vCPUs (AMD EPYC)."]}}